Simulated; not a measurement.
{"formula": "Ge2SiAs3", "space_group": "C2/m", "property": "large polarons", "method": {"name": "r²SCAN+rVV10, by Fröhlich's model and Feynman's solution of it, from the band masses, the Born charges and the vibrations at Γ, with the response to a field in r²SCAN", "program": "dft", "known_error": "In our tests on six simple semiconductors and halides, the electrons' coupling lay within 20% of the value that follows from measurements in five (listed by Devreese, arXiv:cond-mat/0004497) and was half of it in CuCl (whose measured phonon we took from memory), and holes, edges of d or f bands and compounds of Pb, Bi or Po weren't tested."}, "notes": ["Spin–orbit coupling is left out. Where an edge is made of the levels of As, other than s levels, it can change that carrier's mass severalfold, and the other values change with the mass.", "Masses are in electron masses, at the polar phonons' energy from each band edge, and α is the Fröhlich coupling. The model leaves out short-range forces, which can trap a carrier whatever its α.", "Here k is in the reciprocal vectors of the cell that is given."], "caution": "Some of these results are doubtful; see the notes after them.", "values": {"electron_frohlich_coupling": 0.077, "electron_polaron_binding_meV": 2.2, "electron_polaron_mass_m_e": 0.4, "hole_frohlich_coupling": 0.097, "hole_polaron_binding_meV": 2.8, "hole_polaron_mass_m_e": 0.36, "mean_longitudinal_polar_phonon_meV": 28}, "structure": {"cell": {"a": 16.115, "b": 3.741, "c": 9.607, "beta": 104.11}, "sites": [["Ge", "4i", 0.0685, 0, 0.0895], ["Ge", "4i", 0.2598, 0, 0.7049], ["Si", "4i", 0.371, 0, 0.5799], ["As", "4i", 0.0385, 0, 0.3313], ["As", "4i", 0.3406, 0, 0.3256], ["As", "4i", 0.3428, 0, 0.9547]], "relaxed_in": "r²SCAN+rVV10", "starting_structure": "a calculated one, made by putting other elements into a structure from the Materials Project or the Crystallography Open Database and relaxing it with the learned potential PET-OMat"}, "ground_state": {"method": "r²SCAN+rVV10", "program": "dft", "energy_above_hull_meV_per_atom": 4, "magnetic_order": "none"}, "notes_on_the_results": {"notes": ["ε∞ is 11.37 and ε₀ is 12.2, and 1/ε∞ − 1/ε₀, as a mean over directions, is 0.00546. The longitudinal polar modes that screen most lie between 17 and 44 meV.", "Electrons, at a point near k = (1, 0.47, −0.5): the conductivity mass is 0.40, and α uses ⟨√m⟩² = 0.43. Summed over the polar modes, α is 0.08, and with a mean phonon of 28 meV the length √(ħ/2mω) is 17.9 Å. The polaron is bound by 2.2 meV, and its mass is 0.40. With the band's anisotropy, the coupling is taken to add to the polaron's mass as α = 0.09 would in a round band. By direction and band, the masses run from about 0.27 to 0.93 or more, so one mass stands for them only roughly.", "Holes, at a point near k = (1, 0.03, −0.5): the conductivity mass is 0.36, and α uses ⟨√m⟩² = 0.54. Summed over the polar modes, α is 0.10, and with a mean phonon of 29 meV the length √(ħ/2mω) is 15.6 Å. The polaron is bound by 2.8 meV, and its mass is 0.36. With the band's anisotropy, the coupling is taken to add to the polaron's mass as α = 0.14 would in a round band. By direction and band, the masses run from about 0.14 to 2.7 or more, so one mass stands for them only roughly.", "With so narrow a calculated gap, ε∞ and a light band's mass can be far off, and the polarons' values with them.", "The remaining notes are on the crystal's structure and ground state.", "At its size, the gap in r²SCAN+rVV10 is typically 20 to 40% too narrow, by our tests, and can be under half the real one."]}, "run_times": {"this_property": ["r²SCAN+rVV10 finite-difference Γ-point phonons with their ground state (12 atoms, 96 k-points): 99 s on 16 vCPUs (AMD EPYC).", "r²SCAN DFPT permittivity and Born charges with their ground state (12 atoms, 96 k-points, 432-point k-mesh for the density and further k-points of its own for the field's response): 2.2 min on 16 vCPUs (AMD EPYC).", "r²SCAN+rVV10 single point with band energies, 4 runs (12 atoms, 96 k-points): from 7 s (bands at 11 k-points) to 22 s (bands at 197 k-points) on 16 vCPUs (AMD EPYC), summing to 57 s.", "r²SCAN+rVV10 single point with band energies (12 atoms, 96 k-points, bands at 1 k-point): 15 s on 4 vCPUs (AMD EPYC).", "Together these used 78 vCPU-minutes."]}}